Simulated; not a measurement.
{"formula": "BaZn2As2", "space_group": "Pnma", "property": "pair of antisites", "of": {"defect": "As and Zn on each other's sites", "charge": 0}, "method": {"name": "r²SCAN supercell, relaxed in a fixed cell", "program": "dft", "known_error": "It wasn't checked against measurement; in our tests larger cells changed it by up to 0.52 eV, and may change it by more where the two atoms aren't neighbours or leave their sites."}, "notes": ["Two nearby atoms of unlike elements, from among As, Ba and Zn, were exchanged in a supercell of 60 atoms that repeats every 10.0 Å, and all atoms were relaxed in the fixed cell.", "Only the neutral defect was calculated, though in a crystal with a gap a charged one may cost less.", "An element's sites are numbered in the order in which the structure lists them."], "caution": "The crystal's structure or ground state is in some doubt; see the notes after the results.", "structure": {"cell": {"a": 10.032, "b": 4.246, "c": 10.874}, "sites": [["Ba", "4c", 0.247, 0.25, 0.3262], ["Zn", "4c", 0.048, 0.25, 0.6172], ["Zn", "4c", 0.099, 0.25, 0.0505], ["As", "4c", 0.3504, 0.25, 0.0399], ["As", "4c", 0.4788, 0.25, 0.6595]], "relaxed_in": "r²SCAN", "starting_structure": "a measured one from the Crystallography Open Database"}, "values": {"energy_to_exchange_two_nearby_atoms_eV": 3.19}, "ground_state": {"method": "r²SCAN", "program": "dft", "energy_above_hull_meV_per_atom": 0, "magnetic_order": "none"}, "notes_on_the_results": {"notes": ["The cheapest pair that stays exchanged is As2–Zn1 (2.53 Å), whose exchange takes 3.19 eV.", "The mean distance to the atoms that were nearest to each site goes from 2.55 to 2.43 Å with Zn on As2's site (1 As and 3 Zn, which end at 2.35 to 2.52 Å) and from 2.54 to 2.71 Å with As on Zn1's site (3 As and 1 Zn, which end at 2.35 to 3.43 Å). Those atoms are each site's nearest before the swap, and needn't be so afterwards. One As atom moves by 0.6 Å.", "The crystal's gap in r²SCAN is 0.54 eV, and the swap leaves no level deep in it, and no free electrons or holes.", "A learned potential (PET-OMat) gave DFT its first guesses, and found no other low minimum by pushing the atoms around this pair, leaving aside any in which it goes back. Also relaxed: As2–Zn2 (2.55 Å), 0.16 eV higher; As2–Zn2 (2.58 Å), 0.20 eV higher; As1–Zn1 (2.62 Å), 0.54 eV higher; As1–Zn1 (2.50 Å), 0.54 eV higher; As1–Zn2 (2.52 Å), 0.62 eV higher; Ba–Zn2 (5.68 Å), 1.14 eV higher; As2–Ba (3.60 Å), 3.82 eV higher. Ba–Zn2 (3.78 Å), Ba–Zn2 (3.35 Å), Ba–Zn2 (3.58 Å), Ba–Zn1 (3.73 Å), Ba–Zn1 (3.69 Å), As1–Ba (3.30 Å) and As1–Ba (3.28 Å) don't count, since on relaxing one of the two atoms goes back to its own site. But the exchange of Ba–Zn2 (3.78 Å) then leaves another defect, with an atom of Zn 2.1 Å from the nearest Zn site. That takes only about 2.0 eV, on the relaxation's k-points and with no further check, so the crystal may disorder more easily than its swap suggests. Further pairs were relaxed only with that potential, which puts Ba–Zn1 (3.74 Å), Ba–Zn2 (5.77 Å), Ba–Zn2 (5.41 Å) and 2 more higher, though it can misrank them.", "The remaining notes are on the crystal's structure and ground state.", "Learned potentials relaxed some other structures of this formula and put them higher, and DFT didn't calculate them, so one may still be lower.", "At its size, the gap in r²SCAN is typically 20 to 40% too narrow, by our tests, and can be under half the real one."]}, "run_times": {"this_property": ["The learned potential PET-OMat, relaxations of a supercell with an antisite pair, 2 runs (60 atoms): 48 s (16 defect positions) and 73 s (4 defect positions) on 16 vCPUs.", "r²SCAN relaxation in a fixed cell, 15 runs (60 atoms, 8 k-points): from 1.8 min (5 steps) to 14 min (15 steps) on 4 vCPUs, summing to 1.7 h.", "r²SCAN relaxation in a fixed cell, 3 runs (60 atoms, 8 k-points): from 4 s (5 steps) to 8 s (spin-polarised, 6 steps) on one H100 GPU, summing to 17 s.", "r²SCAN relaxation in a fixed cell (60 atoms, 8 k-points, 5 steps): 57 s on 16 vCPUs (Intel Xeon).", "r²SCAN single point, 32 runs: from 31 s (20 atoms, 24 k-points) to 9.6 min (60 atoms, 8 k-points, spin-polarised) on 4 vCPUs, summing to 2.0 h.", "r²SCAN single point, 2 runs (60 atoms): 4 s (8 k-points, spin-polarised) and 6 s (36 k-points) on one H100 GPU.", "Together these used 16 vCPU-hours and 28 s of an H100.", "Its runs, timed or not, include those on the perfect crystal."]}}